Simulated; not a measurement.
{"formula": "BaLaAuSeS2", "space_group": "Cmcm", "property": "point defect", "of": {"defect": "Nd on La's site"}, "method": {"name": "HSE06 supercell at one k-point, with the atoms held where r²SCAN+rVV10 left them after a search in PBEsol, and corrected for its size, with the 4f electrons of Nd held in the core, as many as Nd³⁺ has", "program": "VASP 6.6.1, with our DFT code for the band gap and the permittivities, and pydefect 0.10.1 for the correction", "known_error": "This sort of defect wasn't checked systematically, but donors' levels deeper than 0.1 eV were 0.3 eV from measured ones on average, and anion vacancies' 0.5 eV; any level at which the 4f shell of Nd gains or loses an electron is missing, and so is any charge that needs one."}, "notes": ["Charges from +2 to −2 were calculated, in a supercell of 60 atoms whose images lie 10.9 Å apart. There, at one mean-value k-point, away from Γ, VASP relaxed 17 defect structures with PBEsol, and then, with r²SCAN+rVV10, the best at each charge that the defect held. A relaxation stops, often at its first step in the second functional, once it is predicted to gain under 4 meV more in the first or 8 meV in the second, and that gain is counted. One that runs out of steps may have up to 50 meV left. The size correction (after Kumagai and Oba) uses a static permittivity of 12.2 to 19.1 by axis.", "An electron that might trap itself beside it wasn't sought. Only the nearest neighbours are listed, so longer bonds may be left out.", "The remaining notes are on the crystal's structure and ground state.", "The gap in r²SCAN+rVV10 is typically 20 to 30% too narrow, by our tests."], "caution": "Some of these results are doubtful; see the notes after them.", "values": {"host_band_gap_eV": 2.43, "stable_charges": [0], "transition_levels": []}, "structure": {"cell": {"a": 4.231, "b": 13.939, "c": 10.941}, "sites": [["Ba", "4c", 0, 0.2414, 0.25], ["La", "4a", 0, 0, 0], ["Au", "4c", 0, 0.5334, 0.25], ["Se", "4c", 0, 0.9139, 0.25], ["S", "8f", 0, 0.3636, 0.5637]], "relaxed_in": "r²SCAN+rVV10", "starting_structure": "a calculated one from the Open Quantum Materials Database"}, "ground_state": {"method": "r²SCAN+rVV10", "program": "our DFT code", "energy_above_hull_meV_per_atom": 44, "magnetic_order": "none"}, "notes_on_the_results": {"notes": ["VASP then ran HSE06 on one of the defect's structures and on the perfect cell, with the atoms held. Those are the states that were stable in r²SCAN or might become so, and the hybrid hasn't tested any other charge. The valence-band top is the perfect cell's highest level, moved by r²SCAN's step from its k-point to the true top, and the gap of 2.4 eV is HSE06's by our DFT code. These values leave out spin–orbit coupling, which narrows the ground state's gap by 0.02 eV.", "The defect is neutral at every Fermi level, with no level found in the gap. No positive state was found to be stable in the gap. No negative state was found to be stable in the gap.", "Counting from the valence-band top, the study from r²SCAN+rVV10's energies, in the same gap, has no level in the gap.", "At a charge of 0, it has 4 S at 2.89 Å, 2 Se at 2.96 Å and 4 Au at 3.48 Å, where La had 4 S at 2.93 Å, 2 Se at 2.99 Å and 4 Au at 3.49 Å.", "The 4f electrons of Nd are held in the core, so any band edge, level or trapping that they would bring is left out. Much of the conduction-band bottom lies on La, whose 4f levels r²SCAN+rVV10 misplaces, so the defect's levels are less sure than usual.", "HSE06 often makes so wide a gap too narrow, by a few tenths of an eV or, in the widest, by over 2 eV, so levels may lie further from one edge or both than is given, and one just inside the true gap may be missed."]}, "run_times": {"this_property": ["Our DFT code, r²SCAN single point, 2 runs (12 atoms): 14 s (48 k-points) and 22 s (144 k-points) on 4 vCPUs (AMD EPYC).", "Our DFT code, r²SCAN single point with band energies (12 atoms, 48 k-points, bands at 52 k-points): 9 s on 16 vCPUs (AMD EPYC).", "Our DFT code, r²SCAN single point with band energies, 2 runs (12 atoms, 48 k-points, bands at 8 k-points): 10 to 19 s each on 4 vCPUs (AMD EPYC).", "Our DFT code, HSE06 single point with band energies (12 atoms, 48 k-points, bands at 2 k-points): 3.4 min on 16 vCPUs (AMD EPYC).", "Our DFT code, r²SCAN single point with band energies (12 atoms, 81 k-points, bands at 4 k-points): 12 s on 4 vCPUs (AMD EPYC).", "Our DFT code, r²SCAN DFPT Γ-point phonons, permittivity and Born charges with their ground state (12 atoms, 81 k-points, further k-points of its own for the field's response): 57 s on 16 vCPUs (AMD EPYC).", "pydefect, finite-size charge corrections, 17 runs: 2 to 4 s each on 4 vCPUs, summing to 47 s.", "Its runs, timed or not, include those on the perfect crystal, and the semilocal search for the defect's structures."]}}